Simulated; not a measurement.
{"material": "amorphous Si₀.₈La₀.₂O₁.₆₃N₀.₁₈ on GaN", "family": "amorphous insulators on GaN and silicon carbide", "design": {"channel": "GaN", "host": "Si", "guest": "La", "share": 0.2, "nitrogen": 0.1}, "what": "one periodic stack of amorphous Si₀.₈La₀.₂O₁.₆₃N₀.₁₈ and GaN(0001), with two interfaces", "formula": "Ga120La8H18N128O73Si32", "method": "Quenched from the melt with the learned potential PET-MAD, and partly relaxed in r²SCAN with the channel's inner planes held. The barriers use this stack's line-up, HSE06 edges for the channel, and dielectric-dependent PBE0 edges for the vibrating glass. The channel is two mirrored halves, whose backs are capped with hydrogen and face each other across a gap.", "check_against_measurements": {"summary": "Barriers for holes were compared with 18 photoemission values from three groups, mostly of simple oxides on GaN. A change of insulator within one group's values was 0.63 eV off, against 1.03 eV for predicting no change, but among the metal oxides alone it was hardly better than predicting no change. Barriers for electrons failed the same check (1.6 eV off, no better than no change), and oxynitrides, the interface's own dipole and the other properties are unchecked.", "properties": {"barrier for holes": {"bar": "missed, with an error in a change of 0.63 eV, where 0.5 was allowed and predicting no change gives 1.03", "least_change_taken_as_resolved": "0.65 eV"}}, "failed": {"barrier for electrons": "an error in a change of 1.63 eV, against a bar of 0.50 and 1.60 for predicting no change"}}, "known_limit": "Against 12 measured cases on GaN and SiC, ten of this method's conduction edges were within about 0.8 eV, as often high as low. MgO's was about 3 eV too low, and that of an oxide of Al and Ti 1.5 eV too high. So a change in the barrier for electrons between insulators was no better than predicting none.", "caveats": ["By our own rule, a cell is partly crystallised if its cations' strongest Bragg peak is over half a perfect crystal's. Glassy ones have 0.15 to 0.4 of it, and some lie between.", "The hybrid's gaps of these glasses can miss those of real films by about 2 eV either way. Silica's is 9.9 eV against a measured 8.9 (Afanas'ev and Stesmans, 2000), and MgO's barriers on GaN are 2.3 eV for holes and 0.1 for electrons, against a measured 1.2 and 2.8 (Supardan and colleagues, 2019)."], "against_photoemission": "This very pair wasn't compared. In the check's SiO₂ on GaN, the barrier for holes is within 0.1 eV of the median of 2 series of measurements (whose values span 1.2 eV). Nitrogen moves the valence edge, and this design may miss by another amount.", "quench_ps": 13.8, "partly_crystallised": false, "strongest_bragg_peak_of_the_cations": 0.255, "barriers_ev": {"electrons": 3.13, "holes": 1.195}, "r2scan_gap_at_one_k_point_ev": 1.46, "largest_force_left_ev_angstrom": 0.056, "structure_from_learned_potential": {"lattice_angstrom": [[9.567, 5.524, 0.0], [-9.567, 5.524, 0.0], [0.0, 0.0, 45.755]], "sites_fractional": [["Ga", 0.9885, 0.49, 0.6115], ["Ga", 0.1585, 0.8318, 0.6161], ["Ga", 0.9999, 0.0026, 0.6112], ["Ga", 0.1649, 0.3372, 0.6127], ["Ga", 0.3306, 0.6748, 0.6159], ["Ga", 0.3285, 0.1701, 0.611], ["Ga", 0.4977, 0.5065, 0.6113], ["Ga", 0.6645, 0.8414, 0.6116], ["Ga", 0.5007, 0.0081, 0.6121], ["Ga", 0.6575, 0.3352, 0.6152], ["Ga", 0.8294, 0.671, 0.6166], ["Ga", 0.839, 0.1882, 0.6117], ["N", 0.1586, 0.6636, 0.6009], ["N", 0.328, 0.0014, 0.6007], ["N", 0.1663, 0.1719, 0.5976], ["N", 0.3306, 0.5075, 0.6002], ["N", 0.4958, 0.8377, 0.5982], ["N", 0.4946, 0.3366, 0.5982], ["N", 0.6664, 0.6736, 0.5995], ["N", 0.8338, 0.012, 0.6007], ["N", 0.6671, 0.176, 0.5991], ["N", 0.8259, 0.5019, 0.601], ["N", 0.9939, 0.8321, 0.5993], ["N", 0.0061, 0.3385, 0.5954], ["Ga", 0.1662, 0.6663, 0.5575], ["Ga", 0.3319, 0.9994, 0.5569], ["Ga", 0.1669, 0.1679, 0.5556], ["Ga", 0.3324, 0.5013, 0.557], ["Ga", 0.4987, 0.8329, 0.5563], ["Ga", 0.4998, 0.3337, 0.556], ["Ga", 0.6677, 0.6676, 0.5566], ["Ga", 0.8337, 0.0019, 0.5567], ["Ga", 0.6667, 0.1682, 0.5564], ["Ga", 0.8318, 0.5005, 0.5573], ["Ga", 0.9992, 0.832, 0.5569], ["Ga", 0.0012, 0.334, 0.5545], ["N", 0.0, 0.5, 0.5425], ["N", 0.1667, 0.8333, 0.5425], ["N", 0.0, 0.0, 0.5425], ["N", 0.1667, 0.3333, 0.5425], ["N", 0.3333, 0.6667, 0.5425], ["N", 0.3333, 0.1667, 0.5425], ["N", 0.5, 0.5, 0.5425], ["N", 0.6667, 0.8333, 0.5425], ["N", 0.5, 0.0, 0.5425], ["N", 0.6667, 0.3333, 0.5425], ["N", 0.8333, 0.6667, 0.5425], ["N", 0.8333, 0.1667, 0.5425], ["Ga", 0.0, 0.5, 0.4997], ["Ga", 0.1667, 0.8333, 0.4997], ["Ga", 0.0, 0.0, 0.4997], ["Ga", 0.1667, 0.3333, 0.4997], ["Ga", 0.3333, 0.6667, 0.4997], ["Ga", 0.3333, 0.1667, 0.4997], ["Ga", 0.5, 0.5, 0.4997], ["Ga", 0.6667, 0.8333, 0.4997], ["Ga", 0.5, 0.0, 0.4997], ["Ga", 0.6667, 0.3333, 0.4997], ["Ga", 0.8333, 0.6667, 0.4997], ["Ga", 0.8333, 0.1667, 0.4997], ["N", 0.1667, 0.6667, 0.4857], ["N", 0.3333, 1.0, 0.4857], ["N", 0.1667, 0.1667, 0.4857], ["N", 0.3333, 0.5, 0.4857], ["N", 0.5, 0.8333, 0.4857], ["N", 0.5, 0.3333, 0.4857], ["N", 0.6667, 0.6667, 0.4857], ["N", 0.8333, 1.0, 0.4857], ["N", 0.6667, 0.1667, 0.4857], ["N", 0.8333, 0.5, 0.4857], ["N", 0.0, 0.8333, 0.4857], ["N", 1.0, 0.3333, 0.4857], ["Ga", 0.1667, 0.6667, 0.4429], ["Ga", 0.3333, 1.0, 0.4429], ["Ga", 0.1667, 0.1667, 0.4429], ["Ga", 0.3333, 0.5, 0.4429], ["Ga", 0.5, 0.8333, 0.4429], ["Ga", 0.5, 0.3333, 0.4429], ["Ga", 0.6667, 0.6667, 0.4429], ["Ga", 0.8333, 1.0, 0.4429], ["Ga", 0.6667, 0.1667, 0.4429], ["Ga", 0.8333, 0.5, 0.4429], ["Ga", 0.0, 0.8333, 0.4429], ["Ga", 1.0, 0.3333, 0.4429], ["N", 0.0, 0.5, 0.4289], ["N", 0.1667, 0.8333, 0.4289], ["N", 0.0, 0.0, 0.4289], ["N", 0.1667, 0.3333, 0.4289], ["N", 0.3333, 0.6667, 0.4289], ["N", 0.3333, 0.1667, 0.4289], ["N", 0.5, 0.5, 0.4289], ["N", 0.6667, 0.8333, 0.4289], ["N", 0.5, 0.0, 0.4289], ["N", 0.6667, 0.3333, 0.4289], ["N", 0.8333, 0.6667, 0.4289], ["N", 0.8333, 0.1667, 0.4289], ["Ga", 0.0, 0.5, 0.3862], ["Ga", 0.1667, 0.8333, 0.3862], ["Ga", 0.0, 0.0, 0.3862], ["Ga", 0.1667, 0.3333, 0.3862], ["Ga", 0.3333, 0.6667, 0.3862], ["Ga", 0.3333, 0.1667, 0.3862], ["Ga", 0.5, 0.5, 0.3862], ["Ga", 0.6667, 0.8333, 0.3862], ["Ga", 0.5, 0.0, 0.3862], ["Ga", 0.6667, 0.3333, 0.3862], ["Ga", 0.8333, 0.6667, 0.3862], ["Ga", 0.8333, 0.1667, 0.3862], ["N", 0.1667, 0.6667, 0.3722], ["N", 0.3333, 1.0, 0.3722], ["N", 0.1667, 0.1667, 0.3722], ["N", 0.3333, 0.5, 0.3722], ["N", 0.5, 0.8333, 0.3722], ["N", 0.5, 0.3333, 0.3722], ["N", 0.6667, 0.6667, 0.3722], ["N", 0.8333, 1.0, 0.3722], ["N", 0.6667, 0.1667, 0.3722], ["N", 0.8333, 0.5, 0.3722], ["N", 0.0, 0.8333, 0.3722], ["N", 1.0, 0.3333, 0.3722], ["H", 0.3333, 1.0, 0.3499], ["H", 0.1667, 0.1667, 0.3499], ["H", 0.3333, 0.5, 0.3499], ["H", 0.5, 0.8333, 0.3499], ["H", 0.6667, 0.6667, 0.3499], ["H", 0.6667, 0.1667, 0.3499], ["H", 0.8333, 0.5, 0.3499], ["H", 0.0, 0.8333, 0.3499], ["H", 1.0, 0.3333, 0.3499], ["Ga", 0.0087, 0.4969, 0.0031], ["Ga", 0.1626, 0.8279, 0.0033], ["Ga", 0.9998, 0.995, 0.9984], ["Ga", 0.1606, 0.3203, 0.9948], ["Ga", 0.3228, 0.6568, 0.0019], ["Ga", 0.333, 0.1646, 0.002], ["Ga", 0.4978, 0.4943, 0.9994], ["Ga", 0.6624, 0.8229, 0.9982], ["Ga", 0.4925, 0.994, 0.9978], ["Ga", 0.6652, 0.3304, 0.0024], ["Ga", 0.83, 0.6618, 0.9983], ["Ga", 0.8275, 0.1598, 0.0067], ["N", 0.1682, 0.6664, 0.0179], ["N", 0.33, 0.9952, 0.0149], ["N", 0.1633, 0.1613, 0.0138], ["N", 0.3254, 0.4897, 0.0116], ["N", 0.4955, 0.8269, 0.0117], ["N", 0.5007, 0.3336, 0.0157], ["N", 0.6648, 0.6607, 0.0144], ["N", 0.8292, 0.9926, 0.0125], ["N", 0.6606, 0.1585, 0.0147], ["N", 0.8381, 0.498, 0.0127], ["N", 0.993, 0.828, 0.0138], ["N", 0.998, 0.3225, 0.0139], ["Ga", 0.1678, 0.6675, 0.059], ["Ga", 0.3333, 0.9997, 0.0571], ["Ga", 0.1661, 0.1663, 0.0562], ["Ga", 0.3321, 0.4976, 0.0558], ["Ga", 0.4998, 0.8331, 0.0559], ["Ga", 0.4997, 0.334, 0.0575], ["Ga", 0.6665, 0.6656, 0.0565], ["Ga", 0.8332, 0.997, 0.0568], ["Ga", 0.6644, 0.1653, 0.0577], ["Ga", 0.8342, 0.501, 0.0565], ["Ga", 0.9984, 0.8327, 0.0566], ["Ga", 0.0018, 0.3327, 0.0573], ["N", 0.0, 0.5, 0.0708], ["N", 0.1667, 0.8333, 0.0708], ["N", 0.0, 0.0, 0.0708], ["N", 0.1667, 0.3333, 0.0708], ["N", 0.3333, 0.6667, 0.0708], ["N", 0.3333, 0.1667, 0.0708], ["N", 0.5, 0.5, 0.0708], ["N", 0.6667, 0.8333, 0.0708], ["N", 0.5, 0.0, 0.0708], ["N", 0.6667, 0.3333, 0.0708], ["N", 0.8333, 0.6667, 0.0708], ["N", 0.8333, 0.1667, 0.0708], ["Ga", 0.0, 0.5, 0.1135], ["Ga", 0.1667, 0.8333, 0.1135], ["Ga", 0.0, 0.0, 0.1135], ["Ga", 0.1667, 0.3333, 0.1135], ["Ga", 0.3333, 0.6667, 0.1135], ["Ga", 0.3333, 0.1667, 0.1135], ["Ga", 0.5, 0.5, 0.1135], ["Ga", 0.6667, 0.8333, 0.1135], ["Ga", 0.5, 0.0, 0.1135], ["Ga", 0.6667, 0.3333, 0.1135], ["Ga", 0.8333, 0.6667, 0.1135], ["Ga", 0.8333, 0.1667, 0.1135], ["N", 0.1667, 0.6667, 0.1275], ["N", 0.3333, 1.0, 0.1275], ["N", 0.1667, 0.1667, 0.1275], ["N", 0.3333, 0.5, 0.1275], ["N", 0.5, 0.8333, 0.1275], ["N", 0.5, 0.3333, 0.1275], ["N", 0.6667, 0.6667, 0.1275], ["N", 0.8333, 1.0, 0.1275], ["N", 0.6667, 0.1667, 0.1275], ["N", 0.8333, 0.5, 0.1275], ["N", 0.0, 0.8333, 0.1275], ["N", 1.0, 0.3333, 0.1275], ["Ga", 0.1667, 0.6667, 0.1703], ["Ga", 0.3333, 1.0, 0.1703], ["Ga", 0.1667, 0.1667, 0.1703], ["Ga", 0.3333, 0.5, 0.1703], ["Ga", 0.5, 0.8333, 0.1703], ["Ga", 0.5, 0.3333, 0.1703], ["Ga", 0.6667, 0.6667, 0.1703], ["Ga", 0.8333, 1.0, 0.1703], ["Ga", 0.6667, 0.1667, 0.1703], ["Ga", 0.8333, 0.5, 0.1703], ["Ga", 0.0, 0.8333, 0.1703], ["Ga", 1.0, 0.3333, 0.1703], ["N", 0.0, 0.5, 0.1843], ["N", 0.1667, 0.8333, 0.1843], ["N", 0.0, 0.0, 0.1843], ["N", 0.1667, 0.3333, 0.1843], ["N", 0.3333, 0.6667, 0.1843], ["N", 0.3333, 0.1667, 0.1843], ["N", 0.5, 0.5, 0.1843], ["N", 0.6667, 0.8333, 0.1843], ["N", 0.5, 0.0, 0.1843], ["N", 0.6667, 0.3333, 0.1843], ["N", 0.8333, 0.6667, 0.1843], ["N", 0.8333, 0.1667, 0.1843], ["Ga", 0.0, 0.5, 0.2271], ["Ga", 0.1667, 0.8333, 0.2271], ["Ga", 0.0, 0.0, 0.2271], ["Ga", 0.1667, 0.3333, 0.2271], ["Ga", 0.3333, 0.6667, 0.2271], ["Ga", 0.3333, 0.1667, 0.2271], ["Ga", 0.5, 0.5, 0.2271], ["Ga", 0.6667, 0.8333, 0.2271], ["Ga", 0.5, 0.0, 0.2271], ["Ga", 0.6667, 0.3333, 0.2271], ["Ga", 0.8333, 0.6667, 0.2271], ["Ga", 0.8333, 0.1667, 0.2271], ["N", 0.1667, 0.6667, 0.241], ["N", 0.3333, 1.0, 0.241], ["N", 0.1667, 0.1667, 0.241], ["N", 0.3333, 0.5, 0.241], ["N", 0.5, 0.8333, 0.241], ["N", 0.5, 0.3333, 0.241], ["N", 0.6667, 0.6667, 0.241], ["N", 0.8333, 1.0, 0.241], ["N", 0.6667, 0.1667, 0.241], ["N", 0.8333, 0.5, 0.241], ["N", 0.0, 0.8333, 0.241], ["N", 1.0, 0.3333, 0.241], ["H", 0.3333, 1.0, 0.2633], ["H", 0.1667, 0.1667, 0.2633], ["H", 0.3333, 0.5, 0.2633], ["H", 0.5, 0.8333, 0.2633], ["H", 0.6667, 0.6667, 0.2633], ["H", 0.6667, 0.1667, 0.2633], ["H", 0.8333, 0.5, 0.2633], ["H", 0.0, 0.8333, 0.2633], ["H", 1.0, 0.3333, 0.2633], ["Si", 0.449, 0.1215, 0.7579], ["Si", 0.1472, 0.926, 0.7681], ["O", 0.7532, 0.6308, 0.7844], ["N", 0.3432, 0.2952, 0.864], ["O", 0.314, 0.2134, 0.6557], ["O", 0.0079, 0.9866, 0.9582], ["O", 0.8946, 0.6393, 0.8815], ["O", 0.5312, 0.0144, 0.6515], ["O", 0.1882, 0.083, 0.9165], ["O", 0.7742, 0.6403, 0.7249], ["O", 0.3711, 0.1886, 0.9635], ["Si", 0.6548, 0.6536, 0.9458], ["O", 0.9235, 0.288, 0.7637], ["Si", 0.4878, 0.3569, 0.8411], ["O", 0.134, 0.8104, 0.6549], ["O", 0.796, 0.6434, 0.9572], ["Si", 0.9236, 0.5553, 0.8568], ["O", 0.6979, 0.0804, 0.7324], ["O", 0.4966, 0.4902, 0.6519], ["O", 0.3248, 0.7245, 0.9475], ["O", 0.2913, 0.6695, 0.825], ["O", 0.1251, 0.7649, 0.9655], ["Si", 0.2685, 0.723, 0.7495], ["O", 0.0659, 0.9304, 0.7383], ["O", 0.5283, 0.8915, 0.9112], ["Si", 0.079, 0.0047, 0.828], ["O", 0.6333, 0.6206, 0.9113], ["La", 0.3781, 0.4734, 0.9004], ["Si", 0.4558, 0.3644, 0.7354], ["N", 0.9799, 0.1281, 0.9083], ["Si", 0.6021, 0.842, 0.7787], ["Si", 0.2667, 0.6357, 0.6858], ["Si", 0.4529, 0.7409, 0.8368], ["O", 0.5301, 0.2838, 0.7494], ["O", 0.9573, 0.2852, 0.6992], ["Si", 0.6911, 0.6449, 0.7531], ["O", 0.5301, 0.5223, 0.7479], ["O", 0.0738, 0.5639, 0.8586], ["La", 0.3513, 0.0829, 0.8797], ["Si", 0.9, 0.0014, 0.8822], ["N", 0.1728, 0.5511, 0.759], ["N", 0.4824, 0.0185, 0.9573], ["O", 0.9411, 0.9829, 0.8472], ["O", 0.1651, 0.9647, 0.85], ["O", 0.0411, 0.6046, 0.9232], ["O", 0.9457, 0.0882, 0.7426], ["La", 0.7759, 0.4359, 0.9186], ["O", 0.2962, 0.0672, 0.7716], ["O", 0.6785, 0.7847, 0.7552], ["O", 0.5419, 0.1111, 0.7846], ["O", 0.8809, 0.8602, 0.8961], ["Si", 0.0148, 0.4573, 0.774], ["O", 0.8044, 0.3906, 0.8645], ["La", 0.6458, 0.6839, 0.6873], ["O", 0.589, 0.3073, 0.6531], ["Si", 0.8176, 0.536, 0.7944], ["Si", 0.782, 0.2351, 0.8588], ["O", 0.8093, 0.6665, 0.6569], ["O", 0.1535, 0.4106, 0.9029], ["O", 0.2014, 0.4148, 0.8414], ["Si", 0.824, 0.1185, 0.7553], ["O", 0.6456, 0.8477, 0.6521], ["O", 0.4876, 0.376, 0.7], ["O", 0.4074, 0.3845, 0.8137], ["Si", 0.4074, 0.8862, 0.9324], ["O", 0.2908, 0.8942, 0.9126], ["O", 0.1036, 0.5311, 0.6739], ["O", 0.5388, 0.8762, 0.6989], ["O", 0.2473, 0.7309, 0.7128], ["N", 0.5727, 0.7711, 0.8118], ["N", 0.1209, 0.3009, 0.6536], ["O", 0.0293, 0.448, 0.8092], ["O", 0.5227, 0.2342, 0.9153], ["O", 0.1466, 0.1684, 0.8183], ["O", 0.7336, 0.9494, 0.8745], ["O", 0.8959, 0.3423, 0.6438], ["Si", 0.4765, 0.3444, 0.6654], ["O", 0.1182, 0.133, 0.6999], ["Si", 0.4993, 0.181, 0.9487], ["O", 0.8837, 0.3127, 0.9201], ["O", 0.1461, 0.2625, 0.9561], ["Si", 0.9936, 0.2884, 0.9016], ["La", 0.7201, 0.7131, 0.8571], ["O", 0.6217, 0.4811, 0.8555], ["Si", 0.0888, 0.1224, 0.9356], ["N", 0.4579, 0.8273, 0.7566], ["La", 0.996, 0.7383, 0.6906], ["Si", 0.6188, 0.2202, 0.8104], ["Si", 0.5946, 0.9587, 0.88], ["Si", 0.5172, 0.8729, 0.6635], ["O", 0.1181, 0.5144, 0.9704], ["O", 0.6511, 0.3043, 0.963], ["O", 0.9171, 0.5283, 0.7698], ["Si", 0.1424, 0.1655, 0.6647], ["O", 0.8786, 0.8871, 0.6995], ["O", 0.7357, 0.009, 0.7812], ["O", 0.2967, 0.2858, 0.7434], ["O", 0.4797, 0.8877, 0.8543], ["O", 0.4717, 0.6515, 0.8637], ["O", 0.6694, 0.7968, 0.959], ["Si", 0.9914, 0.0055, 0.7196], ["La", 0.04, 0.8226, 0.9195], ["Si", 0.152, 0.5257, 0.8331], ["O", 0.4438, 0.032, 0.7293], ["O", 0.8939, 0.6042, 0.8254], ["Si", 0.0116, 0.3566, 0.6686], ["O", 0.047, 0.018, 0.6496], ["N", 0.3636, 0.7243, 0.6563], ["Si", 0.1492, 0.6441, 0.9491], ["O", 0.3299, 0.5499, 0.7017], ["O", 0.6934, 0.3798, 0.8002], ["O", 0.5081, 0.2182, 0.8349], ["O", 0.6493, 0.1267, 0.8792], ["O", 0.1848, 0.8019, 0.7635], ["La", 0.1574, 0.3614, 0.7282], ["O", 0.7314, 0.1883, 0.8257], ["Si", 0.2604, 0.3121, 0.8333], ["O", 0.9273, 0.2442, 0.8671], ["O", 0.0534, 0.9172, 0.7969], ["O", 0.5122, 0.5192, 0.9596], ["Si", 0.5358, 0.9533, 0.7289]]}, "structure_after_r2scan": {"lattice_angstrom": [[9.567, 5.524, 0.0], [-9.567, 5.524, 0.0], [0.0, 0.0, 45.755]], "sites_fractional": [["Ga", 0.9909, 0.4892, 0.6122], ["Ga", 0.1597, 0.8304, 0.6162], ["Ga", 0.0025, 0.0024, 0.6115], ["Ga", 0.1661, 0.3354, 0.6126], ["Ga", 0.3328, 0.6745, 0.6162], ["Ga", 0.3306, 0.1701, 0.6113], ["Ga", 0.4995, 0.5061, 0.6113], ["Ga", 0.6664, 0.8402, 0.6116], ["Ga", 0.5026, 0.0069, 0.6123], ["Ga", 0.6595, 0.3345, 0.6148], ["Ga", 0.8316, 0.6705, 0.6171], ["Ga", 0.8404, 0.1868, 0.6122], ["N", 0.1607, 0.6627, 0.601], ["N", 0.33, 0.001, 0.6009], ["N", 0.1685, 0.1713, 0.5975], ["N", 0.3321, 0.5068, 0.6002], ["N", 0.4977, 0.837, 0.5982], ["N", 0.4963, 0.3362, 0.5981], ["N", 0.6686, 0.6729, 0.5995], ["N", 0.8359, 0.0113, 0.6008], ["N", 0.6689, 0.1751, 0.5991], ["N", 0.8285, 0.5014, 0.6012], ["N", 0.9956, 0.8318, 0.5993], ["N", 0.0068, 0.3375, 0.5956], ["Ga", 0.1663, 0.666, 0.5577], ["Ga", 0.3321, 0.9993, 0.5572], ["Ga", 0.1672, 0.1678, 0.5557], ["Ga", 0.3326, 0.5014, 0.5572], ["Ga", 0.4988, 0.8329, 0.5564], ["Ga", 0.4997, 0.3336, 0.556], ["Ga", 0.6681, 0.6676, 0.5568], ["Ga", 0.834, 0.0021, 0.5569], ["Ga", 0.667, 0.1681, 0.5565], ["Ga", 0.8324, 0.5007, 0.5576], ["Ga", 0.9992, 0.8318, 0.5571], ["Ga", 0.0014, 0.334, 0.5547], ["N", 0.0, 0.5, 0.5425], ["N", 0.1667, 0.8333, 0.5425], ["N", 0.0, 0.0, 0.5425], ["N", 0.1667, 0.3333, 0.5425], ["N", 0.3333, 0.6667, 0.5425], ["N", 0.3333, 0.1667, 0.5425], ["N", 0.5, 0.5, 0.5425], ["N", 0.6667, 0.8333, 0.5425], ["N", 0.5, 0.0, 0.5425], ["N", 0.6667, 0.3333, 0.5425], ["N", 0.8333, 0.6667, 0.5425], ["N", 0.8333, 0.1667, 0.5425], ["Ga", 0.0, 0.5, 0.4997], ["Ga", 0.1667, 0.8333, 0.4997], ["Ga", 0.0, 0.0, 0.4997], ["Ga", 0.1667, 0.3333, 0.4997], ["Ga", 0.3333, 0.6667, 0.4997], ["Ga", 0.3333, 0.1667, 0.4997], ["Ga", 0.5, 0.5, 0.4997], ["Ga", 0.6667, 0.8333, 0.4997], ["Ga", 0.5, 0.0, 0.4997], ["Ga", 0.6667, 0.3333, 0.4997], ["Ga", 0.8333, 0.6667, 0.4997], ["Ga", 0.8333, 0.1667, 0.4997], ["N", 0.1667, 0.6667, 0.4857], ["N", 0.3333, 1.0, 0.4857], ["N", 0.1667, 0.1667, 0.4857], ["N", 0.3333, 0.5, 0.4857], ["N", 0.5, 0.8333, 0.4857], ["N", 0.5, 0.3333, 0.4857], ["N", 0.6667, 0.6667, 0.4857], ["N", 0.8333, 1.0, 0.4857], ["N", 0.6667, 0.1667, 0.4857], ["N", 0.8333, 0.5, 0.4857], ["N", 0.0, 0.8333, 0.4857], ["N", 1.0, 0.3333, 0.4857], ["Ga", 0.1667, 0.6667, 0.4429], ["Ga", 0.3333, 1.0, 0.4429], ["Ga", 0.1667, 0.1667, 0.4429], ["Ga", 0.3333, 0.5, 0.4429], ["Ga", 0.5, 0.8333, 0.4429], ["Ga", 0.5, 0.3333, 0.4429], ["Ga", 0.6667, 0.6667, 0.4429], ["Ga", 0.8333, 1.0, 0.4429], ["Ga", 0.6667, 0.1667, 0.4429], ["Ga", 0.8333, 0.5, 0.4429], ["Ga", 0.0, 0.8333, 0.4429], ["Ga", 1.0, 0.3333, 0.4429], ["N", 0.0, 0.5, 0.4289], ["N", 0.1667, 0.8333, 0.4289], ["N", 0.0, 0.0, 0.4289], ["N", 0.1667, 0.3333, 0.4289], ["N", 0.3333, 0.6667, 0.4289], ["N", 0.3333, 0.1667, 0.4289], ["N", 0.5, 0.5, 0.4289], ["N", 0.6667, 0.8333, 0.4289], ["N", 0.5, 0.0, 0.4289], ["N", 0.6667, 0.3333, 0.4289], ["N", 0.8333, 0.6667, 0.4289], ["N", 0.8333, 0.1667, 0.4289], ["Ga", 0.0, 0.5, 0.3862], ["Ga", 0.1667, 0.8333, 0.3862], ["Ga", 0.0, 0.0, 0.3862], ["Ga", 0.1667, 0.3333, 0.3862], ["Ga", 0.3333, 0.6667, 0.3862], ["Ga", 0.3333, 0.1667, 0.3862], ["Ga", 0.5, 0.5, 0.3862], ["Ga", 0.6667, 0.8333, 0.3862], ["Ga", 0.5, 0.0, 0.3862], ["Ga", 0.6667, 0.3333, 0.3862], ["Ga", 0.8333, 0.6667, 0.3862], ["Ga", 0.8333, 0.1667, 0.3862], ["N", 0.1667, 0.6667, 0.3722], ["N", 0.3333, 1.0, 0.3722], ["N", 0.1667, 0.1667, 0.3722], ["N", 0.3333, 0.5, 0.3722], ["N", 0.5, 0.8333, 0.3722], ["N", 0.5, 0.3333, 0.3722], ["N", 0.6667, 0.6667, 0.3722], ["N", 0.8333, 1.0, 0.3722], ["N", 0.6667, 0.1667, 0.3722], ["N", 0.8333, 0.5, 0.3722], ["N", 0.0, 0.8333, 0.3722], ["N", 1.0, 0.3333, 0.3722], ["H", 0.3333, 1.0, 0.3499], ["H", 0.1667, 0.1667, 0.3499], ["H", 0.3333, 0.5, 0.3499], ["H", 0.5, 0.8333, 0.3499], ["H", 0.6667, 0.6667, 0.3499], ["H", 0.6667, 0.1667, 0.3499], ["H", 0.8333, 0.5, 0.3499], ["H", 0.0, 0.8333, 0.3499], ["H", 1.0, 0.3333, 0.3499], ["Ga", 0.0121, 0.499, 0.0029], ["Ga", 0.165, 0.8297, 0.0029], ["Ga", 0.0035, 0.9968, 0.9978], ["Ga", 0.1645, 0.3218, 0.9947], ["Ga", 0.3237, 0.6573, 0.0008], ["Ga", 0.3363, 0.1658, 0.0014], ["Ga", 0.5, 0.4961, 0.9993], ["Ga", 0.6648, 0.8237, 0.9976], ["Ga", 0.4957, 0.9954, 0.9976], ["Ga", 0.668, 0.3323, 0.0024], ["Ga", 0.8323, 0.6628, 0.9984], ["Ga", 0.8297, 0.1611, 0.0063], ["N", 0.1704, 0.6682, 0.0178], ["N", 0.3329, 0.9964, 0.0148], ["N", 0.1666, 0.1624, 0.0137], ["N", 0.3277, 0.4914, 0.0117], ["N", 0.4976, 0.8273, 0.0115], ["N", 0.5033, 0.3353, 0.0156], ["N", 0.6673, 0.6621, 0.0145], ["N", 0.8321, 0.9938, 0.0122], ["N", 0.6631, 0.1601, 0.0149], ["N", 0.8411, 0.4994, 0.0129], ["N", 0.9956, 0.8294, 0.0137], ["N", 0.001, 0.3243, 0.0136], ["Ga", 0.1681, 0.6679, 0.0588], ["Ga", 0.3335, 0.9999, 0.0568], ["Ga", 0.1666, 0.1664, 0.056], ["Ga", 0.3323, 0.498, 0.0556], ["Ga", 0.4998, 0.8329, 0.0555], ["Ga", 0.4998, 0.3342, 0.0573], ["Ga", 0.6667, 0.6657, 0.0564], ["Ga", 0.8333, 0.9969, 0.0564], ["Ga", 0.6645, 0.1653, 0.0575], ["Ga", 0.8346, 0.5013, 0.0564], ["Ga", 0.9987, 0.8328, 0.0563], ["Ga", 0.0022, 0.3329, 0.0571], ["N", 0.0, 0.5, 0.0708], ["N", 0.1667, 0.8333, 0.0708], ["N", 0.0, 0.0, 0.0708], ["N", 0.1667, 0.3333, 0.0708], ["N", 0.3333, 0.6667, 0.0708], ["N", 0.3333, 0.1667, 0.0708], ["N", 0.5, 0.5, 0.0708], ["N", 0.6667, 0.8333, 0.0708], ["N", 0.5, 0.0, 0.0708], ["N", 0.6667, 0.3333, 0.0708], ["N", 0.8333, 0.6667, 0.0708], ["N", 0.8333, 0.1667, 0.0708], ["Ga", 0.0, 0.5, 0.1135], ["Ga", 0.1667, 0.8333, 0.1135], ["Ga", 0.0, 0.0, 0.1135], ["Ga", 0.1667, 0.3333, 0.1135], ["Ga", 0.3333, 0.6667, 0.1135], ["Ga", 0.3333, 0.1667, 0.1135], ["Ga", 0.5, 0.5, 0.1135], ["Ga", 0.6667, 0.8333, 0.1135], ["Ga", 0.5, 0.0, 0.1135], ["Ga", 0.6667, 0.3333, 0.1135], ["Ga", 0.8333, 0.6667, 0.1135], ["Ga", 0.8333, 0.1667, 0.1135], ["N", 0.1667, 0.6667, 0.1275], ["N", 0.3333, 1.0, 0.1275], ["N", 0.1667, 0.1667, 0.1275], ["N", 0.3333, 0.5, 0.1275], ["N", 0.5, 0.8333, 0.1275], ["N", 0.5, 0.3333, 0.1275], ["N", 0.6667, 0.6667, 0.1275], ["N", 0.8333, 1.0, 0.1275], ["N", 0.6667, 0.1667, 0.1275], ["N", 0.8333, 0.5, 0.1275], ["N", 0.0, 0.8333, 0.1275], ["N", 1.0, 0.3333, 0.1275], ["Ga", 0.1667, 0.6667, 0.1703], ["Ga", 0.3333, 1.0, 0.1703], ["Ga", 0.1667, 0.1667, 0.1703], ["Ga", 0.3333, 0.5, 0.1703], ["Ga", 0.5, 0.8333, 0.1703], ["Ga", 0.5, 0.3333, 0.1703], ["Ga", 0.6667, 0.6667, 0.1703], ["Ga", 0.8333, 1.0, 0.1703], ["Ga", 0.6667, 0.1667, 0.1703], ["Ga", 0.8333, 0.5, 0.1703], ["Ga", 0.0, 0.8333, 0.1703], ["Ga", 1.0, 0.3333, 0.1703], ["N", 0.0, 0.5, 0.1843], ["N", 0.1667, 0.8333, 0.1843], ["N", 0.0, 0.0, 0.1843], ["N", 0.1667, 0.3333, 0.1843], ["N", 0.3333, 0.6667, 0.1843], ["N", 0.3333, 0.1667, 0.1843], ["N", 0.5, 0.5, 0.1843], ["N", 0.6667, 0.8333, 0.1843], ["N", 0.5, 0.0, 0.1843], ["N", 0.6667, 0.3333, 0.1843], ["N", 0.8333, 0.6667, 0.1843], ["N", 0.8333, 0.1667, 0.1843], ["Ga", 0.0, 0.5, 0.2271], ["Ga", 0.1667, 0.8333, 0.2271], ["Ga", 0.0, 0.0, 0.2271], ["Ga", 0.1667, 0.3333, 0.2271], ["Ga", 0.3333, 0.6667, 0.2271], ["Ga", 0.3333, 0.1667, 0.2271], ["Ga", 0.5, 0.5, 0.2271], ["Ga", 0.6667, 0.8333, 0.2271], ["Ga", 0.5, 0.0, 0.2271], ["Ga", 0.6667, 0.3333, 0.2271], ["Ga", 0.8333, 0.6667, 0.2271], ["Ga", 0.8333, 0.1667, 0.2271], ["N", 0.1667, 0.6667, 0.241], ["N", 0.3333, 1.0, 0.241], ["N", 0.1667, 0.1667, 0.241], ["N", 0.3333, 0.5, 0.241], ["N", 0.5, 0.8333, 0.241], ["N", 0.5, 0.3333, 0.241], ["N", 0.6667, 0.6667, 0.241], ["N", 0.8333, 1.0, 0.241], ["N", 0.6667, 0.1667, 0.241], ["N", 0.8333, 0.5, 0.241], ["N", 0.0, 0.8333, 0.241], ["N", 1.0, 0.3333, 0.241], ["H", 0.3333, 1.0, 0.2633], ["H", 0.1667, 0.1667, 0.2633], ["H", 0.3333, 0.5, 0.2633], ["H", 0.5, 0.8333, 0.2633], ["H", 0.6667, 0.6667, 0.2633], ["H", 0.6667, 0.1667, 0.2633], ["H", 0.8333, 0.5, 0.2633], ["H", 0.0, 0.8333, 0.2633], ["H", 1.0, 0.3333, 0.2633], ["Si", 0.4618, 0.1227, 0.7577], ["Si", 0.1605, 0.9279, 0.7688], ["O", 0.7687, 0.6351, 0.7843], ["N", 0.3599, 0.3027, 0.8636], ["O", 0.3203, 0.216, 0.6557], ["O", 0.019, 0.9914, 0.9579], ["O", 0.9038, 0.6449, 0.881], ["O", 0.5371, 0.0122, 0.6514], ["O", 0.1986, 0.091, 0.9158], ["O", 0.784, 0.6409, 0.7249], ["O", 0.3785, 0.1892, 0.9633], ["Si", 0.6599, 0.6534, 0.9457], ["O", 0.9336, 0.2884, 0.7643], ["Si", 0.4992, 0.3633, 0.8394], ["O", 0.1348, 0.8046, 0.6548], ["O", 0.7992, 0.6423, 0.9576], ["Si", 0.9333, 0.5588, 0.8569], ["O", 0.7099, 0.0778, 0.7327], ["O", 0.503, 0.4918, 0.6516], ["O", 0.3337, 0.7304, 0.9477], ["O", 0.3008, 0.6706, 0.8254], ["O", 0.1346, 0.7726, 0.9649], ["Si", 0.2793, 0.7224, 0.7501], ["O", 0.0778, 0.9316, 0.739], ["O", 0.5399, 0.8948, 0.9113], ["Si", 0.0895, 0.0073, 0.8288], ["O", 0.6408, 0.6165, 0.9114], ["La", 0.3829, 0.4748, 0.9005], ["Si", 0.4687, 0.3655, 0.7352], ["N", 0.9884, 0.1339, 0.9087], ["Si", 0.6123, 0.8415, 0.7794], ["Si", 0.2733, 0.6329, 0.6864], ["Si", 0.4622, 0.743, 0.8373], ["O", 0.544, 0.284, 0.7481], ["O", 0.9669, 0.2836, 0.6999], ["Si", 0.7027, 0.6463, 0.7535], ["O", 0.5423, 0.5224, 0.7482], ["O", 0.0829, 0.5662, 0.8591], ["La", 0.3684, 0.0905, 0.8787], ["Si", 0.9092, 0.0066, 0.8826], ["N", 0.1835, 0.5508, 0.7593], ["N", 0.494, 0.0234, 0.9571], ["O", 0.9506, 0.9853, 0.8477], ["O", 0.174, 0.9672, 0.8514], ["O", 0.0509, 0.6107, 0.9226], ["O", 0.9575, 0.0891, 0.7435], ["La", 0.7836, 0.4446, 0.9186], ["O", 0.3096, 0.0698, 0.7715], ["O", 0.6889, 0.7851, 0.7555], ["O", 0.5555, 0.1133, 0.7843], ["O", 0.8878, 0.8651, 0.8969], ["Si", 0.0266, 0.4583, 0.7747], ["O", 0.8119, 0.395, 0.8647], ["La", 0.6517, 0.6847, 0.6884], ["O", 0.5933, 0.3073, 0.6526], ["Si", 0.8311, 0.5384, 0.7943], ["Si", 0.7902, 0.2396, 0.8593], ["O", 0.815, 0.6673, 0.6572], ["O", 0.1595, 0.4169, 0.9037], ["O", 0.211, 0.4167, 0.8428], ["Si", 0.8347, 0.1184, 0.7562], ["O", 0.6494, 0.8448, 0.6519], ["O", 0.5003, 0.382, 0.6998], ["O", 0.4128, 0.3869, 0.8126], ["Si", 0.4192, 0.8912, 0.9322], ["O", 0.3053, 0.9006, 0.9119], ["O", 0.1108, 0.5289, 0.674], ["O", 0.5474, 0.8752, 0.6992], ["O", 0.2564, 0.7284, 0.7133], ["N", 0.5824, 0.7704, 0.8125], ["N", 0.1237, 0.2977, 0.6534], ["O", 0.0404, 0.448, 0.8098], ["O", 0.5325, 0.239, 0.9153], ["O", 0.1567, 0.1708, 0.8192], ["O", 0.7443, 0.9566, 0.8741], ["O", 0.9013, 0.3402, 0.6445], ["Si", 0.4834, 0.3468, 0.6654], ["O", 0.1266, 0.1323, 0.7002], ["Si", 0.5091, 0.1852, 0.9487], ["O", 0.8876, 0.3166, 0.9199], ["O", 0.1565, 0.2678, 0.9561], ["Si", 0.0001, 0.2934, 0.9022], ["La", 0.7281, 0.7188, 0.8566], ["O", 0.638, 0.4901, 0.8511], ["Si", 0.0989, 0.1279, 0.9354], ["N", 0.469, 0.8259, 0.7568], ["La", 0.0021, 0.7361, 0.6916], ["Si", 0.6308, 0.2238, 0.8099], ["Si", 0.6042, 0.9626, 0.88], ["Si", 0.5223, 0.8711, 0.6639], ["O", 0.1264, 0.5219, 0.9704], ["O", 0.6588, 0.3098, 0.9631], ["O", 0.9309, 0.5309, 0.7698], ["Si", 0.1484, 0.1654, 0.6652], ["O", 0.8889, 0.8885, 0.7002], ["O", 0.746, 0.0085, 0.782], ["O", 0.309, 0.2837, 0.7425], ["O", 0.4896, 0.8907, 0.8543], ["O", 0.4807, 0.6548, 0.8644], ["O", 0.6752, 0.7979, 0.9585], ["Si", 0.0021, 0.0057, 0.7205], ["La", 0.055, 0.8319, 0.9177], ["Si", 0.1617, 0.5273, 0.8339], ["O", 0.4553, 0.0308, 0.7293], ["O", 0.9098, 0.607, 0.825], ["Si", 0.018, 0.3549, 0.6693], ["O", 0.0554, 0.0188, 0.6495], ["N", 0.3681, 0.7236, 0.6566], ["Si", 0.1576, 0.6508, 0.9487], ["O", 0.3369, 0.5454, 0.7014], ["O", 0.7058, 0.3819, 0.7989], ["O", 0.5172, 0.2227, 0.8335], ["O", 0.6548, 0.1299, 0.8791], ["O", 0.1969, 0.8034, 0.7638], ["La", 0.1663, 0.3588, 0.7295], ["O", 0.7425, 0.1933, 0.826], ["Si", 0.2708, 0.3156, 0.8337], ["O", 0.9356, 0.2494, 0.8676], ["O", 0.0682, 0.9209, 0.7978], ["O", 0.5149, 0.5221, 0.9597], ["Si", 0.5471, 0.9521, 0.7295]]}, "definitions": "The barrier for holes is the channel's valence edge less the insulator's, and that for electrons is the insulator's conduction edge less the channel's. By our own rule, the glass's valence edge passes over one filled level for every 20 anions, which in oxides usually puts it 0.2 to 0.7 eV under the highest, and with nitrogen can put it further. Its conduction edge passes over up to as many empty levels that are spread over fewer than ten atoms.", "run_times": ["r²SCAN and HSE06 on the channel's crystal (4 atoms): 11 s on 16 vCPUs (Intel Xeon).", "melt, quench and vibrations of the glass with PET-MAD, 6 runs (112 atoms): 2,209 to 2,926 s each on 4 vCPUs (AMD EPYC).", "r²SCAN relaxation of the glass in the DFT code, 6 runs (112 atoms): 128 to 378 s each on 16 vCPUs (AMD EPYC, Intel Xeon).", "levels of the glass in the DFT code, once with HSE06 and twice with dielectric-dependent PBE0, 6 runs (112 atoms): 214 to 426 s each on 16 vCPUs (AMD EPYC).", "melt and quench of the insulator on the channel with PET-MAD, 10 runs (289 atoms): 1,390 to 3,757 s each on 16 vCPUs (AMD EPYC).", "r²SCAN relaxation of the stack in the DFT code, 10 runs (379 atoms): 383 to 1,233 s each on 16 vCPUs (AMD EPYC, Intel Xeon)."]}